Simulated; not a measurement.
{"formula": "Y3Ru2Ga9", "space_group": "Immm", "property": "Mössbauer parameters", "of": {"nucleus": "99Ru"}, "method": {"name": "r²SCAN", "program": "dft", "known_error": "In our tests its isomer shifts missed 11 measured ones by 0.06 mm/s on average, of a range of 1.9."}, "notes": ["The parameters are for atoms at rest. Velocities are for the γ ray of 89.4 keV. The coupling is eQVzz, for the excited level's tabulated quadrupole moment Q of +231 mb (Stone, IAEA, INDC(NDS)-0833, 2021).", "The isomer shift is against Ru metal, from the density at the nucleus by a straight line that is fitted to the measured shifts of 11 sites. Four of those are complex ions, which we calculated in salts of our own choice. We haven't compared this nucleus's calculated couplings with measured ones."], "caution": "Some of these results are doubtful; see the notes after them.", "structure": {"cell": {"a": 4.202, "b": 9.408, "c": 12.471}, "sites": [["Y", "2a", 0, 0, 0], ["Y", "4i", 0, 0, 0.3005], ["Ru", "4h", 0, 0.1746, 0.5], ["Ga", "2d", 0.5, 0, 0.5], ["Ga", "8l", 0, 0.2831, 0.1316], ["Ga", "8l", 0, 0.3638, 0.347]], "relaxed_in": "r²SCAN", "starting_structure": "a calculated one from the Alexandria database"}, "values": {"sites": {"Ru": {"isomer_shift_mm_per_s": -0.57, "quadrupole_coupling_mm_per_s": -0.17, "Vzz_1e21_V_per_m2": -2.18, "asymmetry": 0.13, "Vzz_axis": "along c"}}}, "ground_state": {"method": "r²SCAN", "program": "dft", "energy_above_hull_meV_per_atom": 13, "magnetic_order": "none"}, "notes_on_the_results": {"notes": ["At Ru, a coarser mesh of k-points changes the quadrupole coupling by 0.01 mm/s.", "By Löwdin's projections, Ru's d orbitals hold 7.50 electrons, and dxy + dx²−y² − (dxz + dyz)/2 − dz² is −0.01, with z along the axis of Vzz. These counts move charge from anions to cations, so they compare only between sites with like neighbours, and to about 0.03 electron. A positive imbalance makes Vzz more positive, but uneven p orbitals, which aren't counted, often outweigh it."]}, "run_times": {"this_property": ["r²SCAN single point with electric field gradients, 2 runs (14 atoms): 13 s (400 k-points) and 19 s (768 k-points) on 16 vCPUs (AMD EPYC).", "r²SCAN single point (14 atoms, 400 k-points): 19 s on 16 vCPUs (AMD EPYC).", "Together these used 14 vCPU-minutes."]}}